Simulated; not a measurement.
{"formula": "Nb5Ru6Sn", "space_group": "Immm", "property": "electric field gradients and quadrupole couplings", "method": {"name": "r²SCAN", "program": "dft", "known_error": "In our tests on 74 crystals, 83 quadrupole couplings of various elements lay typically 10% from the measured ones, and within 25% four times in five, though small ones can be far off."}, "notes": ["The gradients are for atoms at rest. Vzz is the tensor's principal value of largest size. A coupling is the size of eQVzz/h, for the isotope's tabulated quadrupole moment Q (Stone, IAEA, INDC(NDS)-0833, 2021). A site's number counts its element's sites in the structure's order.", "Spin–orbit coupling is left out, which can move the gradients at and beside Sn. In our tests it moved some heavy elements' by next to nothing, and Bi's in Bi₂Se₃ by over half."], "caution": "Some of these results are doubtful; see the notes after them.", "structure": {"cell": {"a": 4.354, "b": 6.772, "c": 12.904}, "sites": [["Nb", "2a", 0, 0, 0], ["Nb", "4i", 0, 0, 0.3255], ["Nb", "4j", 0.5, 0, 0.1478], ["Ru", "4h", 0, 0.2294, 0.5], ["Ru", "8l", 0, 0.2613, 0.1707], ["Sn", "2d", 0.5, 0, 0.5]], "relaxed_in": "r²SCAN", "starting_structure": "a calculated one from the Alexandria database"}, "values": {"sites": {"Nb1": {"Vzz_1e21_V_per_m2": 6.43, "asymmetry": 0.75, "Vzz_axis": "along b", "isotope": "93Nb", "quadrupole_coupling_size_MHz": 49.7, "highest_NQR_line_MHz": 7.9}, "Nb2": {"Vzz_1e21_V_per_m2": -3.28, "asymmetry": 0.44, "Vzz_axis": "along b", "isotope": "93Nb", "quadrupole_coupling_size_MHz": 25.4, "highest_NQR_line_MHz": 4.17}, "Nb3": {"Vzz_1e21_V_per_m2": 1.58, "asymmetry": 0.14, "Vzz_axis": "along a", "isotope": "93Nb", "quadrupole_coupling_size_MHz": 12.2, "highest_NQR_line_MHz": 2.03}, "Ru1": {"Vzz_1e21_V_per_m2": -2.51, "asymmetry": 0.28, "isotope": "101Ru", "quadrupole_coupling_size_MHz": 27.9, "highest_NQR_line_MHz": 8.25}, "Ru2": {"Vzz_1e21_V_per_m2": 5.46, "asymmetry": 0.15, "isotope": "101Ru", "quadrupole_coupling_size_MHz": 60.7, "highest_NQR_line_MHz": 18.1}, "Sn": {"Vzz_1e21_V_per_m2": -4.69, "asymmetry": 0.25}}}, "ground_state": {"method": "r²SCAN", "program": "dft", "energy_above_hull_meV_per_atom": 48, "magnetic_order": "none"}, "notes_on_the_results": {"notes": ["By Löwdin's projections, Nb1's d orbitals hold 4.22 electrons, and dxy + dx²−y² − (dxz + dyz)/2 − dz² is +0.33, with z along the axis of Vzz; Nb2's d orbitals hold 4.10 electrons, and dxy + dx²−y² − (dxz + dyz)/2 − dz² is −0.10, with z along the axis of Vzz; Nb3's d orbitals hold 4.09 electrons, and dxy + dx²−y² − (dxz + dyz)/2 − dz² is +0.03, with z along the axis of Vzz. These counts move charge from anions to cations, so they compare only between sites with like neighbours, and to about 0.03 electron. A positive imbalance makes Vzz more positive, but uneven p orbitals, which aren't counted, often outweigh it.", "At Ru1, Ru2 and Sn, a coarser mesh of k-points may change the gradient by up to a quarter, or by 0.04 × 10²¹ V/m² where it is small."]}, "run_times": {"this_property": ["r²SCAN single point with electric field gradients, 2 runs (12 atoms): 11 s (480 k-points) and 34 s (1,024 k-points) on 16 vCPUs.", "r²SCAN single point (12 atoms, 480 k-points): 18 s on 16 vCPUs (AMD EPYC).", "Together these used 17 vCPU-minutes."]}}